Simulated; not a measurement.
{"formula": "CaPtAl4", "space_group": "Pmma", "property": "orbital make-up of the electronic states", "method": {"name": "r²SCAN, with Löwdin's projections of the states", "program": "our DFT code", "known_error": "In our tests on 61 crystals, our DFT code and VASP agreed within 0.05 eV on a centre and 1 point on a share nine times in ten, but another choice of orbitals often changes a share by 10 to 60% of itself, and typically moves a centre by 0.1 eV, or by 0.3 for an early metal's d and 0.7 for a metal's p."}, "notes": ["Our DFT code projects the states on free atoms' orbitals, made orthogonal by Löwdin's method, and our own script averages over energy, so counts and shares are approximate.", "A shell's centre is the mean energy of the middle 80% of its filled states, over all its element's atoms, and its marks are the means around their 10% and 90% points. Its count includes its share of the bonds, so a formally empty shell has one too.", "Energies are from the Fermi level, and states are counted down to −12 eV, or −17 for Al 3p. A shell may have gaps between its marks, so its centre is a mean and needn't be a level. Weight in a distant band can pull a mark far out, and the centre too.", "Densities of states are of both spins, and are converged to about 5%, except beside narrow peaks and in dips. Those at the Fermi level are averaged over about 0.1 eV, so beside a steep edge they take in its tail.", "The rest of the states lies in shells that aren't named, such as most elements' outer s, or in no orbital, as between the atoms. Most metals' empty p shells aren't projected on, so their neighbours' counts and shares take in part of that weight.", "The empty d shell of Ca is projected on for the shares, and not for the counts.", "The d shell of Ca is wide enough to take in part of the neighbours' states, so its weight at the Fermi level can be too high.", "These states are calculated without spin–orbit coupling, which would split Pt 5d."], "values": {"filled_shells": {"Pt 5d": {"electrons_per_atom": 9.0, "centre_eV": -5.42, "lower_mark_eV": -6.8, "upper_mark_eV": -3.3}, "Al 3p": {"electrons_per_atom": 2.3, "centre_eV": -4.06, "lower_mark_eV": -8.4, "upper_mark_eV": -1.3}}, "states_at_the_fermi_level_per_eV_per_atom": 0.21, "mean_states_per_eV_per_atom_in_ranges_from_the_fermi_level": {"−1.5 to 0 eV": 0.19, "−0.3 to 0 eV": 0.14, "0 to 0.3 eV": 0.35, "0 to 1.5 eV": 0.53}, "shares_at_the_fermi_level_percent": {"Al 3p": 38, "Ca 3d": 18, "Pt 5d": 11, "the rest": 33}, "states_at_the_fermi_level_per_eV_per_atom_of_its_element": {"Ca 3d": 0.22, "Pt 5d": 0.15, "Al 3p": 0.12}}, "structure": {"cell": {"a": 7.83, "b": 4.103, "c": 6.979}, "sites": [["Ca", "2e", 0.25, 0, 0.3842], ["Pt", "2e", 0.25, 0, 0.8027], ["Al", "2a", 0, 0, 0], ["Al", "2f", 0.25, 0.5, 0.0531], ["Al", "4j", 0.0614, 0.5, 0.6967]], "relaxed_in": "r²SCAN", "starting_structure": "a calculated one from the Alexandria database"}, "ground_state": {"method": "r²SCAN", "program": "our DFT code", "energy_above_hull_meV_per_atom": 88, "magnetic_order": "none"}, "notes_on_the_results": {"notes": ["Within 1.5 eV of the Fermi level the density of states, per eV and atom and averaged over about 0.1 eV, is highest (0.69) at +0.65 eV. Within 1.5 eV of the Fermi level it is lowest (0.090) at −0.40 eV."]}, "run_times": {"this_property": ["Our DFT code, r²SCAN single point with density of states, 2 runs (12 atoms, 225 k-points, 1,440-point k-mesh for the density of states): 35 to 43 s each on 16 vCPUs (Intel Xeon).", "Of these, the runs added for the analysis of the shells (methods run: r²SCAN) used 9.3 vCPU-minutes.", "Of these, the runs added for the analysis of the Fermi level (methods run: r²SCAN) used 11 vCPU-minutes.", "A calculation may also rest on runs that weren't added for it."]}}